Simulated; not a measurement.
{"formula": "Ni6ZnGa", "space_group": "P4/mmm", "property": "magnetic moments under pressure", "method": {"name": "r²SCAN, from cells of slightly less and more volume with the shape and atoms relaxed, at 0 K", "program": "dft", "known_error": "In our tests of r²SCAN on three strongly magnetic metals, the net moment's fall with pressure was within 12% of the measured one in two of them, but three times too small in YFe₂, and in 29 crystals whose d ln m/d ln V was 1 or more, another meta-GGA found no magnetic order in half, and typically differed by a factor of two in the rest."}, "notes": ["The remaining notes are on the crystal's structure and ground state.", "r²SCAN can give a metal moments that are too large, or that the real one lacks, and can choose the wrong order."], "structure": {"cell": {"a": 3.54, "c": 7.058}, "sites": [["Ni", "1a", 0, 0, 0], ["Ni", "1b", 0, 0, 0.5], ["Ni", "4i", 0, 0.5, 0.2504], ["Zn", "1c", 0.5, 0.5, 0], ["Ga", "1d", 0.5, 0.5, 0.5]], "relaxed_in": "r²SCAN", "starting_structure": "a calculated one from the Alexandria database"}, "values": {"log_moment_slope_with_log_volume": 0.92, "hydrostatic_bulk_modulus_GPa": 198}, "ground_state": {"method": "r²SCAN", "program": "dft", "energy_above_hull_meV_per_atom": 13, "magnetic_order": "ferromagnetic"}, "notes_on_the_results": {"notes": ["With 2% less and more volume (steps of 0.02 in ln V), and the shape and atoms relaxed, in the same magnetic order, the pressure changes by +4.15 and −3.77 GPa, which is a bulk modulus of 198 GPa. Each 1% of volume changes a by 0.34% and c by 0.33%.", "The integral of the spin density's size, which is 0.40 μB per atom, changes by −1.84% when squeezed and by +1.84% when stretched, so d ln m/d ln V is 0.92. The net moment changes by −0.029 and +0.028 μB per formula unit."]}, "run_times": {"this_property": ["r²SCAN relaxation in a fixed cell, 7 runs (8 atoms, 968 k-points, spin-polarised): from 11 s (1 step) to 20 s (3 steps) on 16 vCPUs (AMD EPYC), summing to 96 s."]}}